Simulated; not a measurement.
{"formula": "NaCo2InF8", "space_group": "Cmmm", "property": "band gap", "method": {"name": "HSE06, without phonons or spin–orbit coupling", "program": "dft", "known_error": "In our tests on 44 magnetic insulators of 3d metals, HSE06 missed the measured gap, mostly an edge of absorption, by 0.7 eV on average, and was usually too wide."}, "notes": ["Excitations within a partly filled d shell can absorb light far below this gap.", "HSE06 with spin–orbit coupling isn't set up here for magnets.", "Spin–orbit coupling, which is left out, may change this gap.", "The remaining notes are on the crystal's structure and ground state.", "r²SCAN+U can choose the wrong magnetic order, or give one to a crystal that really has none."], "structure": {"cell": {"a": 6.861, "b": 6.886, "c": 6.52}, "sites": [["Na", "2a", 0, 0, 0], ["Co", "4l", 0, 0.5, 0.2423], ["In", "2d", 0, 0, 0.5], ["F", "4i", 0, 0.3178, 0], ["F", "4j", 0, 0.3085, 0.5], ["F", "8o", 0.2051, 0, 0.268]], "relaxed_in": "r²SCAN+U (U = 2.3 eV on Co)", "starting_structure": "a calculated one from the Alexandria database"}, "values": {"band_gap_eV": 4.2, "gap_type": "direct", "valence_top_at": "Γ", "conduction_bottom_at": "Γ", "least_direct_gap_eV": 4.2, "band_gap_with_spin_orbit_eV": null, "sizes_of_the_largest_moments_within_atomic_spheres_μB": {"Co": 2.65}}, "ground_state": {"method": "r²SCAN+U", "program": "dft", "energy_above_hull_meV_per_atom": 23, "band_gap_eV": 3.29, "magnetic_order": "antiferromagnetic"}, "run_times": {"this_property": ["HSE06 single point (12 atoms, 32 k-points, spin-polarised): 28 s on 16 vCPUs (Intel Xeon)."]}}